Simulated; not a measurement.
{"formula": "La2SnSb4", "space_group": "P-4m2", "property": "optical response and colour of a metal", "method": {"name": "r²SCAN+rVV10", "program": "dft", "known_error": "In our tests on 21 metals, its reflectance near 633 nm missed the measured one by 4 percentage points in the median, but by 19 to 28 in copper, TiN and AuAl₂, and in an earlier test by 38 in VN."}, "notes": ["The spectrum is that of independent particles, without local fields or spin–orbit coupling. The free electrons' damping isn't calculated, but taken as 0.1 eV. The transitions between bands are smeared by 0.1 eV, and their lifetimes, which would smooth peaks and dips, are left out.", "A reflectance is a flat surface's at normal incidence, and the colour is that of its mirror reflection in daylight. They and ε are means over polarisations. The film is free-standing and has that mean ε, and the sunlight is AM1.5G. The sphere is far smaller than the wavelength, and a value for a range is a mean over photon energy. The dip is the lowest clear local minimum from 390 to 750 nm, and its place is only rough.", "r²SCAN+rVV10 misplaces the f levels of La, so the transitions from or to them are unreliable.", "The lowest plasmon is taken as the first energy at which ε₁ rises through zero with an ε₂ under 2, or under 5 if that zero is sharp. The strongest peak of energy loss can lie far higher. Over 8 eV ε₁ often grazes zero, so the plasmon can be many eV wide, and another zero could have counted. Its energy hasn't been tested against measurement."], "values": {"unscreened_plasma_energy_of_free_electrons_eV": 3.41, "least_unscreened_plasma_energy_over_polarisations_eV": 1.84, "polarisation_of_plasmon_and_onset": "across c", "lowest_plasmon_eV": 14.25, "interband_onset_eV": null, "reflectance_percent": {"450 nm": 48, "550 nm": 43, "633 nm": 41, "650 nm": 42}, "permittivity_at_633_nm": {"ε1": 5.3, "ε2": 12}, "dip_in_reflectance": {"wavelength_nm": 620, "reflectance_percent": 41}, "interband_ε2": {"0.5 eV": 78, "0.75 eV": 41, "1 eV": 18, "1.25 eV": 13, "1.5 eV": 13, "2 eV": 12, "3 eV": 16, "5 eV": 9.3}, "colour_CIELAB": {"L*": 72, "a*": 0, "b*": -5, "C*": 5}, "sunlight_absorbed_by_an_opaque_piece_percent": 47, "daylight_through_a_10_nm_film_percent": 30, "width_of_hyperbolic_range_eV": 0.32, "absorption_of_a_small_sphere_in_water_um2_per_um3": {"400 to 700 nm": 14, "700 to 1350 nm": 7.0}, "mean_interband_ε2_from_800_to_2500_nm": 30}, "structure": {"cell": {"a": 4.386, "c": 11.517}, "sites": [["La", "2g", 0, 0.5, 0.2805], ["Sn", "1a", 0, 0, 0], ["Sb", "1c", 0.5, 0.5, 0.5], ["Sb", "1d", 0, 0, 0.5], ["Sb", "2g", 0, 0.5, 0.8202]], "relaxed_in": "r²SCAN+rVV10", "starting_structure": "a calculated one from the Alexandria database"}, "ground_state": {"method": "r²SCAN+rVV10", "program": "dft", "energy_above_hull_meV_per_atom": 65, "magnetic_order": "none"}, "notes_on_the_results": {"notes": ["The free electrons' plasma energy is 3.41 eV (4.0 across c and 1.8 along c). The plasmon is given for light polarised across c, where the crystal conducts best. That polarisation's ε₁ first rises through zero at 1.86 eV, but with an ε₂ of 10 that is too damped to count as a plasmon. The lowest zero that is sharp, or has little loss, is the plasmon at 14.25 eV.", "Up to 8 eV, the mean ε₂ of the transitions between bands has local peaks of 80 at 0.5 eV and 17 at 2.8 eV. For light polarised across c, the ε₂ of the transitions between bands is already over 1 at 0.3 eV, the lowest energy that is looked at, so no onset is given. A clear window, in which it stays under 1 just above the plasmon, is looked for only where the plasmon lies under 5 eV.", "At 633 nm, depending on the polarisation, it reflects 39% across c and 46% along c, a contrast of 8 points by the unrounded values.", "Between 0.5 and 5 eV, a small sphere of it in water absorbs with its most prominent peak at 1.88 eV, where its cross-section for each volume is 14 μm² per μm³ and ε is 0.43 + 9.8i for the polarisation that absorbs most. By 5 eV that cross-section has risen further, to 57. The sphere's plasmon needs ε₁ near −3.5 and a small ε₂.", "From 0.92 eV to 1.24 eV the crystal is hyperbolic: ε₁ is negative for one polarisation and positive for another, and in both larger in size than ε₂. The loss matters least at 0.96 eV, where ε is −30 + 27i across c and 12 + 11i along c. Its lower end is set by the positive ε₁, and just beyond it ε is 11 + 11i along c. Its upper end is set by the negative ε₁, and just beyond it ε is −14 + 14i across c."]}, "run_times": {"this_property": ["r²SCAN+rVV10 single point with independent-particle optics (7 atoms, 294 k-points, 147-point k-mesh for the optics, 133 bands, k·p interpolation between the k-points): 44 s on 4 vCPUs (AMD EPYC)."]}}